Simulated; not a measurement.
{"formula": "Ag2HgSiSe2S2", "space_group": "C2", "property": "surface energy and band edges", "of": {"face": "(0 0 1)", "termination": "half a plane of Hg, with Se at 0.90 Å beneath it as cut"}, "method": {"name": "r²SCAN on a slab", "program": "dft"}, "notes": ["The cut leaves half of one plane on each side, and a face that ends in a whole plane can have very different values.", "The cut breaks 5.4 Ag–Se (2.67 Å), 2.7 Hg–S (2.68 Å) and 2.7 Hg–Se (2.65 Å) bonds per nm², for the two new faces together.", "The slab is bare and stoichiometric. A learned potential (PET-OMat) chose its cut and starting positions, from which r²SCAN relaxed it.", "The values leave out spin–orbit coupling.", "The remaining notes are on the crystal's structure and ground state.", "r²SCAN puts Cu's and Ag's filled d levels too high, so such a compound's gap is typically 0.6 to 1.1 eV too narrow, and can close."], "caution": "Some of these results are doubtful; see the notes after them.", "structure": {"cell": {"a": 13.01, "b": 5.686, "c": 5.719, "beta": 115.34}, "sites": [["Ag", "4c", 0.2474, 0, 0.2932], ["Hg", "2a", 0, 0.567, 0], ["Si", "2b", 0, 0.0476, 0.5], ["Se", "4c", 0.1254, 0.8135, 0.8263], ["S", "4c", 0.1044, 0.2489, 0.3724]], "relaxed_in": "r²SCAN", "starting_structure": "a calculated one from the Open Quantum Materials Database", "slab": {"atoms": 48, "thickness_A": 15.5, "surface_cell": {"a": 5.69, "b": 13.01, "gamma": 90.0}}}, "values": {"surface_energy_J_per_m2": null, "ionisation_energy_eV": null, "electron_affinity_eV": null}, "ground_state": {"method": "r²SCAN", "program": "dft", "energy_above_hull_meV_per_atom": 37, "magnetic_order": "none"}, "notes_on_the_results": {"notes": ["More than 3.5 Å below the face, neighbouring atoms move 0.5 Å against each other as the slab relaxes, so it may no longer be a piece of this crystal. So its figures are unreliable, and none is given as a value."], "on_the_method": {"known_error": "None applies, since it gives no value."}}, "run_times": {"this_property": ["The learned potential PET-OMat, first guess at the structure, which DFT may not use (8 atoms): 11 s on 4 vCPUs (AMD EPYC).", "The learned potential PET-OMat, screening and relaxations of candidate slabs, 3 runs (at most 128 atoms): from 73 s (1 face) to 8.0 min (15 faces) on 16 vCPUs (AMD EPYC), summing to 12 min.", "r²SCAN relaxation in a fixed cell, 9 runs (cell with vacuum): from 30 s (24 atoms, 16 k-points, 6 steps) to 3.3 min (64 atoms, 12 k-points, 8 steps) on 16 vCPUs (AMD EPYC), summing to 15 min.", "r²SCAN single point, 22 runs: from 16 s (16 atoms, 105 k-points) to 3.7 min (64 atoms, 48 k-points, cell with vacuum) on 16 vCPUs (AMD EPYC), summing to 27 min.", "r²SCAN single point, 5 runs: from 27 s (8 atoms, 150 k-points) to 61 s (16 atoms, 84 k-points) on 4 vCPUs (AMD EPYC), summing to 3.5 min.", "r²SCAN single point with band energies, 4 runs (cell with vacuum): from 60 s (32 atoms, 25 k-points, bands at 28 k-points) to 2.9 min (64 atoms, 12 k-points, bands at 17 k-points) on 16 vCPUs (AMD EPYC), summing to 7.3 min.", "r²SCAN single point with band energies, 2 runs (8 atoms, bands at 1 k-point): 10 s (75 k-points) and 15 s (5×5×5 k-mesh) on 4 vCPUs (AMD EPYC).", "HSE06 single point with band energies (8 atoms, 75 k-points, bands at 3 k-points): 32 s on 16 vCPUs (AMD EPYC).", "HSE06 single point, 4 runs (cell with vacuum): from 56 s (24 atoms, 9 k-points) to 4.1 min (48 atoms, 6 k-points) on 16 vCPUs (AMD EPYC), summing to 9.9 min.", "Together these used 19 vCPU-hours.", "These runs were for 6 cuts of its faces together."]}}